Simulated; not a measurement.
{"formula": "Hf3Fe2Ru", "space_group": "P4/mmm", "property": "magnetic moments under pressure", "method": {"name": "r²SCAN, from cells of slightly less and more volume with the shape and atoms relaxed, at 0 K", "program": "dft", "known_error": "In our tests of r²SCAN on three strongly magnetic metals, the net moment's fall with pressure was within 12% of the measured one in two of them, but three times too small in YFe₂, and in 29 crystals whose d ln m/d ln V was 1 or more, another meta-GGA found no magnetic order in half, and typically differed by a factor of two in the rest."}, "notes": ["The values leave out spin–orbit coupling.", "The remaining notes are on the crystal's structure and ground state.", "r²SCAN puts the magnetic metals Cr, Fe and Co too low in energy beside many of their compounds, so one that has been made can seem unstable, most of all where that element is among its competing phases.", "r²SCAN can give a metal moments that are too large, or that the real one lacks, and can choose the wrong order."], "values": {"log_moment_slope_with_log_volume": 3.29, "hydrostatic_bulk_modulus_GPa": 173}, "structure": {"cell": {"a": 3.183, "c": 9.449}, "sites": [["Hf", "1a", 0, 0, 0], ["Hf", "2g", 0, 0, 0.3271], ["Fe", "2h", 0.5, 0.5, 0.1645], ["Ru", "1d", 0.5, 0.5, 0.5]], "relaxed_in": "r²SCAN", "starting_structure": "a calculated one from the Alexandria database"}, "ground_state": {"method": "r²SCAN", "program": "dft", "energy_above_hull_meV_per_atom": 42, "magnetic_order": "antiferromagnetic"}, "notes_on_the_results": {"notes": ["With 2% less and more volume (steps of 0.02 in ln V), and the shape and atoms relaxed, in the same magnetic order, the pressure changes by +3.61 and −3.32 GPa, which is a bulk modulus of 173 GPa. Each 1% of volume changes a by 0.33% and c by 0.33%.", "The integral of the spin density's size, which is 0.53 μB per atom, changes by −6.49% when squeezed and by +6.69% when stretched, so d ln m/d ln V is 3.29."]}, "run_times": {"this_property": ["r²SCAN relaxation in a fixed cell, 5 runs (6 atoms, 968 k-points, spin-polarised): from 19 s to 34 s (both of those: 3 steps) on 16 vCPUs, summing to 2.4 min."]}}